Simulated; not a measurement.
{"formula": "C8H24Cl4N2Pb", "space_group": "Cmc2_1", "property": "lattice thermal conductivity", "of": {"temperature_K": 300}, "method": {"name": "the phonons' Boltzmann equation by relaxation times, with three-phonon and isotope scattering, and wave-like tunnelling between branches, on forces from r²SCAN+rVV10", "program": "The DFT code and phono3py 4.13, with our own scripts for the force constants", "known_error": "In our tests near 300 K, some in PBEsol, crystals that were too anharmonic for this method or had imaginary modes came out at 0.3 to 4 times the measured value."}, "notes": ["Hydrogen's zero-point motion is large, and its effect on the force constants is left out. An element's sites are numbered in the order in which the structure lists them.", "Wavevectors q are in the reciprocal axes of the conventional cell.", "The vibrations are calculated without spin–orbit coupling, which can shift them with such heavy atoms.", "The remaining notes are on the crystal's structure and ground state.", "Without spin–orbit coupling, the gap in r²SCAN+rVV10 of a halide of Tl or Pb is typically about 10% too narrow.", "With spin–orbit coupling a gap in r²SCAN+rVV10 is usually too narrow, so it needn't be nearer the real one than the gap without."], "caution": "Some of these results are doubtful; see the notes after them.", "structure": {"cell": {"a": 27.25, "b": 7.938, "c": 7.722}, "sites": [["N", "8b", 0.0874, 0.1628, -0.0041], ["H", "8b", 0.0503, 0.1766, 0.0081], ["H", "8b", 0.0959, 0.1826, 0.8664], ["H", "8b", 0.0959, 0.0393, 0.0276], ["H", "8b", 0.1021, 0.259, 0.2428], ["H", "8b", 0.1011, 0.4108, 0.0745], ["H", "8b", 0.1789, 0.1349, 0.1116], ["H", "8b", 0.1786, 0.2958, 0.9549], ["H", "8b", 0.1867, 0.3482, 0.3462], ["H", "8b", 0.1844, 0.511, 0.1923], ["H", "8b", 0.228, 0.0553, 0.7779], ["H", "8b", 0.2378, 0.0958, 0.5557], ["H", "8b", 0.236, 0.2636, 0.7045], ["Pb", "4a", 0, 0.2629, 0.567], ["C", "8b", 0.1135, 0.2848, 0.1099], ["C", "8b", 0.1684, 0.2664, 0.0888], ["C", "8b", 0.1965, 0.3808, 0.2127], ["C", "8b", 0.2516, 0.3662, 0.1867], ["Cl", "4a", 0, 0.0475, 0.2637], ["Cl", "4a", 0, 0.4169, 0.8975], ["Cl", "8b", 0.1058, 0.2255, 0.5939]], "relaxed_in": "r²SCAN+rVV10", "starting_structure": "a measured one from the Crystallography Open Database"}, "values": {"conductivity_W_per_m_K": null}, "ground_state": {"method": "r²SCAN+rVV10", "program": "dft", "energy_above_hull_meV_per_atom": 46, "magnetic_order": "none"}, "notes_on_the_results": {"notes": ["The conductivity isn't settled, since the fitted force constants give imaginary phonons, among them one of 13i cm⁻¹ at the zone-boundary point q = (1, 0, 0) (in the Brillouin zone of Cmc2_1), moving the atoms mostly along c, with 42% of its kinetic energy on Pb, 34% on Cl (14% on Cl3 and 11% on Cl2) and 12% on C, so the crystal may be unstable at 0 K in this method, though the error from the fit or the k-points can be as large in a soft mode.", "With the imaginary modes simply left out, phono3py gives 2.3 W/(m K) at 300 K, as a mean over directions, with principal values from 1.1 to 3.0. That is by relaxation times and tunnelling, and without four-phonon scattering. It may be far off, and counts as no value. In our test in DFT, five real crystals with modes of up to 110i cm⁻¹ came out at 0.3 to 1.9 times their measured conductivities.", "In its harmonic spectrum, by frozen waves, a mode at Γ or on the zone's boundary is too soft, beside the calculation's noise, to be sure of its frequency or that it's real."]}, "run_times": {"this_property": ["Drawing of randomly displaced supercells: 22 s on 4 vCPUs (AMD EPYC).", "r²SCAN+rVV10 single point, 74 runs: from 12 s (234 atoms, 2 k-points) to 86 s (390 atoms, 2 k-points) on 16 vCPUs (Intel Xeon), summing to 35 min.", "r²SCAN DFPT permittivity and Born charges with their ground state (78 atoms, 15 k-points, further k-points of its own for the field's response): 1.8 min on 16 vCPUs (Intel Xeon).", "phono3py, harmonic phonons, after a fit of force constants to given forces (78 atoms, 90 q-points): 41 min on 32 vCPUs (AMD EPYC).", "phono3py, phonon Boltzmann transport by relaxation times with three-phonon scattering, after a fit of force constants to given forces (78 atoms, 90 q-points): 40 min on 32 vCPUs (AMD EPYC).", "Together these used 53 vCPU-hours."]}}